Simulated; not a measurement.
{"formula": "ZrMn6Ge6", "space_group": "P6/mmm", "property": "Raman spectrum", "method": {"name": "harmonic modes at Γ, from force constants by displacements in r²SCAN", "program": "The DFT code, with our own scripts for the modes and their symmetries", "known_error": "In our tests on 8 metals, half of 23 measured Raman lines were met within 2.1%, but three were 13 to 15% off."}, "notes": ["Only a few kinds of bond are examined in naming a mode's motion, so it may also stretch others.", "The lines' areas aren't calculated.", "Scattering by magnons is left out.", "The k-points can move a metal's low modes far: in our tests a denser mesh raised one by half in one metal, and made a large imaginary one real in another.", "The remaining notes are on the crystal's structure and ground state.", "r²SCAN can give a metal moments that are too large, or that the real one lacks, and can choose the wrong order."], "caution": "Some of these results are doubtful; see the notes after them.", "structure": {"cell": {"a": 5.104, "c": 8.147}, "sites": [["Zr", "1a", 0, 0, 0], ["Mn", "6i", 0.5, 0, 0.2499], ["Ge", "2c", "1/3", "2/3", 0], ["Ge", "2d", "1/3", "2/3", 0.5], ["Ge", "2e", 0, 0, 0.3393]], "relaxed_in": "r²SCAN", "starting_structure": "a measured one from the Crystallography Open Database"}, "values": {"lines_allowed_by_symmetry": 8, "strongest_line_cm-1": null, "strongest_line_percent_of_area": null, "strongest_line_efficiency_1e-9_per_cm_per_sr": null, "total_efficiency_1e-9_per_cm_per_sr": null, "lines": [{"frequency_cm-1": 122, "symmetry": "E1g", "kinetic_energy_and_motion": "Ge 54%, Mn 46%"}, {"frequency_cm-1": 126, "symmetry": "E2g", "kinetic_energy_and_motion": "Ge 83%, Mn 17%; stretches Ge–Ge"}, {"frequency_cm-1": 167, "symmetry": "E2g", "kinetic_energy_and_motion": "Ge 96%; stretches Ge–Ge"}, {"frequency_cm-1": 183, "symmetry": "E1g", "kinetic_energy_and_motion": "Mn 55%, Ge 45%; stretches Mn–Ge"}, {"frequency_cm-1": 215, "symmetry": "A1g", "kinetic_energy_and_motion": "Ge 98%; stretches Ge–Ge"}, {"frequency_cm-1": 244, "symmetry": "A1g", "kinetic_energy_and_motion": "Mn 98%; stretches Mn–Ge"}, {"frequency_cm-1": 285, "symmetry": "E2g", "kinetic_energy_and_motion": "Mn 79%, Ge 21%; stretches Mn–Ge"}, {"frequency_cm-1": 287, "symmetry": "E1g", "kinetic_energy_and_motion": "Mn 98%"}], "optical_modes_by_where_symmetry_allows_them": {"Raman": "2A1g + 3E1g + 3E2g", "infrared": "4A2u + 5E1u", "neither Raman nor infrared": "3B1g + B1u + B2g + B2u + E2u"}}, "ground_state": {"method": "r²SCAN", "program": "dft", "energy_above_hull_meV_per_atom": 4, "magnetic_order": "antiferromagnetic"}, "notes_on_the_results": {"notes": ["In r²SCAN the crystal has no gap, so any laser would be in resonance.", "A separate calculation of its harmonic spectrum, by frozen waves, found no imaginary mode at its own wavevectors."]}, "run_times": {"this_property": ["r²SCAN finite-difference Γ-point phonons with their ground state (26 atoms, 300 k-points, spin-polarised): 59 min on 16 vCPUs (AMD EPYC)."]}}